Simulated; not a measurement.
{"formula": "CaH2", "space_group": "P6_3/mmc", "property": "phonon spectrum", "method": {"name": "harmonic phonons by finite displacements in r²SCAN", "program": "Our DFT code for the forces and phonopy 4.13 for the interpolation, with our own scripts for the force constants and sums", "known_error": "In our tests of r²SCAN, 11 of 136 crystals with a measured structure had an imaginary mode, and in 7 crystals whose lowest mode was at 20i to 73i cm⁻¹, VASP's lay within 9 cm⁻¹ of it."}, "notes": ["The force constants are from frozen waves at 12 distinct wavevectors, on a superlattice that is at least 15 Å across.", "The LO–TO splitting is from Born charges and ε∞ found by perturbation theory in our DFT code with r²SCAN.", "The optical frequencies at Γ are without the shift of the longitudinal modes.", "The zone's boundary is listed only where a wave doubles the cell.", "The dispersion's lines are in the reciprocal axes of the conventional cell, and run from Γ up to the wave that doubles the primitive cell. A point with * is interpolated, which is least sure for the lowest branches, and can make a real mode imaginary. At ζ = 0 the longitudinal modes have their shift for that direction.", "A negative frequency is an imaginary one.", "The remaining notes are on the crystal's structure and ground state.", "A real form can lie above another if it is made at high pressure or temperature. DFT can also misrank two forms, as r²SCAN puts rutile above anatase, and hcp Co above bcc.", "The gap in r²SCAN is typically 20 to 30% too narrow, by our tests."], "caution": "Some of these results are doubtful; see the notes after them.", "structure": {"cell": {"a": 3.798, "c": 5.334}, "sites": [["Ca", "2c", "1/3", "2/3", 0.25], ["H", "2a", 0, 0, 0], ["H", "2d", "1/3", "2/3", 0.75]], "relaxed_in": "r²SCAN", "starting_structure": "a calculated one from the Materials Project"}, "values": {"has_imaginary_modes": true, "most_imaginary_frequency_cm-1": -534, "most_imaginary_at": "M", "highest_frequency_cm-1": 1282, "optical_frequencies_at_gamma_cm-1": [118, 171, 171, 225, 558, 558, 621, 670, 670, 761, 927, 1156, 1156, 1183, 1183], "highest_longitudinal_frequency_at_gamma_cm-1": 1282, "frequencies_at_zone_boundary_cm-1": {"M": [-534, 97, 129, 153, 182, 185, 290, 448, 591, 683, 703, 773, 853, 898, 1156, 1184, 1235, 1237], "L": [-251, -251, 140, 140, 145, 145, 310, 310, 636, 636, 761, 761, 880, 880, 1170, 1170, 1231, 1231], "A": [128, 128, 128, 128, 130, 130, 611, 611, 611, 611, 672, 672, 916, 916, 1170, 1170, 1170, 1170]}, "dispersion_cm-1": {"(ζ, 0, 0)": {"ζ = 0": [0, 0, 0, 118, 171, 171, 225, 558, 621, 670, 670, 761, 916, 927, 1155, 1155, 1183, 1282], "ζ = 1/8*": [42, 52, 71, 85, 172, 188, 237, 498, 563, 673, 751, 763, 891, 910, 1156, 1175, 1183, 1278], "ζ = 1/4": [-254, 79, 86, 146, 168, 217, 231, 394, 576, 678, 739, 830, 837, 887, 1156, 1183, 1204, 1266], "ζ = 3/8*": [-463, 96, 111, 160, 176, 189, 274, 423, 587, 682, 717, 788, 862, 883, 1156, 1183, 1223, 1250], "ζ = 1/2": [-534, 97, 129, 153, 182, 185, 290, 448, 591, 683, 703, 773, 853, 898, 1156, 1184, 1235, 1237]}, "(ζ, ζ, 0)": {"ζ = 0": [0, 0, 0, 118, 171, 171, 225, 558, 621, 670, 670, 761, 916, 927, 1155, 1155, 1183, 1282], "ζ = 1/6*": [-264, 83, 97, 146, 198, 206, 229, 280, 575, 692, 755, 837, 844, 850, 1171, 1174, 1211, 1260], "ζ = 1/4": [-429, -232, 127, 157, 174, 197, 199, 267, 599, 701, 765, 790, 823, 868, 1177, 1184, 1221, 1236], "ζ = 1/3*": [-409, -409, 135, 170, 170, 193, 193, 274, 667, 667, 701, 823, 842, 842, 1183, 1192, 1220, 1220], "ζ = 1/2": [-534, 97, 129, 153, 182, 185, 290, 448, 591, 683, 703, 773, 853, 898, 1156, 1184, 1235, 1237]}, "(0, 0, ζ)": {"ζ = 0": [0, 0, 0, 118, 171, 171, 558, 558, 621, 667, 670, 670, 912, 927, 1155, 1155, 1183, 1183], "ζ = 1/8*": [37, 37, 43, 123, 168, 168, 562, 562, 626, 666, 666, 670, 912, 926, 1157, 1157, 1182, 1182], "ζ = 1/4": [72, 72, 81, 133, 160, 160, 572, 572, 641, 653, 653, 675, 912, 924, 1160, 1160, 1180, 1180], "ζ = 3/8*": [103, 103, 111, 137, 147, 147, 589, 589, 633, 633, 658, 678, 914, 920, 1165, 1165, 1175, 1175], "ζ = 1/2": [128, 128, 128, 128, 130, 130, 611, 611, 611, 611, 672, 672, 916, 916, 1170, 1170, 1170, 1170]}}, "density_of_states": {"bin_width_cm-1": 100, "percent_of_modes": [4, 21, 8, 3, 1, 3, 7, 11, 12, 1, 0, 12, 10], "percent_imaginary": 7.5}, "mean_frequency_cm-1": null, "zero_point_energy_meV_per_atom": null, "vibrational_entropy_J_per_K_mol_atoms": null, "isochoric_heat_capacity_J_per_K_mol_atoms": null}, "ground_state": {"method": "r²SCAN", "program": "our DFT code", "energy_above_hull_meV_per_atom": 61, "magnetic_order": "none"}, "notes_on_the_results": {"notes": ["There are imaginary modes at 8 of the 12 wavevectors that were calculated. The lowest calculated mode is 534i cm⁻¹ at M. It has 99% of its kinetic energy on H. H moves furthest. So the crystal would distort at 0 K, unless zero-point motion prevents it. Heat can make such a structure stable, which harmonic phonons can't show.", "The sums over the modes don't count as values, since they need every mode to be real. With every imaginary mode, which is 7.5% of all, taken as a real one of the same size, the sums over the zone give a mean frequency of 613 cm⁻¹, a zero-point energy of 114.1 meV per atom, and at 298 K an entropy of 14.1 and a heat capacity of 13.7 J/(K·mol of atoms). The lowest gap in the spectrum runs from 927 to 1155 cm⁻¹.", "The remaining notes are on the crystal's structure and ground state.", "The crystal lies 61 meV per atom above another structure of this formula, a measured one (COD 4103660) in space group Pnma."]}, "run_times": {"this_property": ["Our DFT code, r²SCAN single point, 7 runs (6 atoms, 8×8×8 k-mesh): 3 to 7 s each on 4 vCPUs (AMD EPYC), summing to 43 s.", "Our DFT code, r²SCAN single point, 37 runs: from 6 s (12 atoms, 256 k-points) to 29 s (24 atoms, 128 k-points) on 16 vCPUs, summing to 7.5 min.", "Our DFT code, r²SCAN DFPT permittivity and Born charges with their ground state (6 atoms, 245 k-points, further k-points of its own for the field's response): 19 s on 4 vCPUs (AMD EPYC).", "phonopy, phonon spectrum and thermal properties from given force constants (6 atoms): 2 s on 4 vCPUs (AMD EPYC).", "phonopy, phonon density of states from given force constants (6 atoms): 2 s on 4 vCPUs (AMD EPYC).", "phonopy, phonon dispersion from given force constants (6 atoms): 2 s on 4 vCPUs (AMD EPYC).", "Together these used 2.1 vCPU-hours."]}}